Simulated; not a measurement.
{"formula": "Ti8MnAl2", "space_group": "Immm", "property": "orbital make-up of the electronic states", "method": {"name": "r²SCAN, with Löwdin's projections of the states", "program": "our DFT code", "known_error": "In our tests on 61 crystals, our DFT code and VASP agreed within 0.05 eV on a centre and 1 point on a share nine times in ten, but another choice of orbitals often changes a share by 10 to 60% of itself, and typically moves a centre by 0.1 eV, or by 0.3 for an early metal's d and 0.7 for a metal's p."}, "notes": ["Our DFT code projects the states on free atoms' orbitals, made orthogonal by Löwdin's method, and our own script averages over energy, so counts and shares are approximate.", "A shell's centre is the mean energy of the middle 80% of its filled states, over all its element's atoms, and its marks are the means around their 10% and 90% points. Its count includes its share of the bonds, so a formally empty shell has one too.", "Energies are from the Fermi level, and states are counted down to −12 eV, or −17 for Ti 3d and Al 3p. A shell may have gaps between its marks, so its centre is a mean and needn't be a level. Weight in a distant band can pull a mark far out, and the centre too.", "Densities of states are of both spins, and are converged to about 5%, except beside narrow peaks and in dips. Those at the Fermi level are averaged over about 0.1 eV, so beside a steep edge they take in its tail.", "The rest of the states lies in shells that aren't named, such as most elements' outer s, or in no orbital, as between the atoms. Most metals' empty p shells aren't projected on, so their neighbours' counts and shares take in part of that weight.", "The remaining notes are on the crystal's structure and ground state.", "r²SCAN can give a metal moments that are too large, or that the real one lacks, and can choose the wrong order."], "values": {"filled_shells": {"Ti 3d": {"electrons_per_atom": 2.9, "centre_eV": -1.35, "lower_mark_eV": -3.0, "upper_mark_eV": -0.3}, "Mn 3d": {"electrons_per_atom": 6.0, "centre_eV": -1.84, "lower_mark_eV": -2.6, "upper_mark_eV": -0.8}, "Al 3p": {"electrons_per_atom": 2.7, "centre_eV": -2.26, "lower_mark_eV": -4.2, "upper_mark_eV": -0.8}}, "states_at_the_fermi_level_per_eV_per_atom": 0.68, "mean_states_per_eV_per_atom_in_ranges_from_the_fermi_level": {"−1.5 to 0 eV": 1.16, "−0.3 to 0 eV": 0.93, "0 to 0.3 eV": 0.57, "0 to 1.5 eV": 0.95}, "shares_at_the_fermi_level_percent": {"Ti 3d": 83, "Al 3p": 5, "Mn 3d": 4, "the rest": 9}, "states_at_the_fermi_level_per_eV_per_atom_of_its_element": {"Ti 3d": 0.77, "Mn 3d": 0.27, "Al 3p": 0.18}}, "structure": {"cell": {"a": 4.599, "b": 6.005, "c": 13.09}, "sites": [["Ti", "4g", 0, 0.2621, 0], ["Ti", "4i", 0, 0, 0.1774], ["Ti", "8l", 0, 0.2329, 0.3704], ["Mn", "2b", 0, 0.5, 0.5], ["Al", "4j", 0.5, 0, 0.3118]], "relaxed_in": "r²SCAN", "starting_structure": "a calculated one from the Alexandria database"}, "ground_state": {"method": "r²SCAN", "program": "our DFT code", "energy_above_hull_meV_per_atom": 58, "magnetic_order": "antiferromagnetic"}, "notes_on_the_results": {"notes": ["Within 1.5 eV of the Fermi level the density of states, per eV and atom and averaged over about 0.1 eV, is highest (1.49) at −1.35 eV. It stays above half of that from −2.58 to −0.03 eV, which reaches beyond those 1.5 eV. Within 1.5 eV of the Fermi level it is lowest (0.56) at +0.25 eV."]}, "run_times": {"this_property": ["Our DFT code, r²SCAN single point with density of states (22 atoms, 144 k-points, 770-point k-mesh for the density of states, spin-polarised): 2.9 min on 16 vCPUs (AMD EPYC)."]}}